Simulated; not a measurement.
{"formula": "In3MoO7", "space_group": "P2_1", "property": "Bader charges", "method": {"name": "r²SCAN+U (U = 2.7 eV on Mo), with Bader's analysis of the density", "program": "our DFT code", "known_error": "In our tests on over 100 crystals, our DFT code's and VASP's mean charges of an element differed by 0.01 e in the median, and by about 0.3 e at most, in perchlorates, where our DFT code's match a calculation with all the electrons."}, "notes": ["Sites are numbered by element in the order of the structure's list, and are given only where an element's atoms differ by 0.05 e or more.", "A Bader charge is not an oxidation state: in a salt it's usually smaller, and in an alloy it also counts how the atoms share the space.", "Our own script averages the atoms' charges, and gives any maximum of the density on a bond between two like atoms of a non-metal or metalloid to those atoms.", "The remaining notes are on the crystal's structure and ground state.", "The gap in r²SCAN+U may be too narrow, but a U on Mo or W can also open a gap in a crystal that is really a metal.", "r²SCAN+U can choose the wrong magnetic order, or give one to a crystal that really has none.", "A U can give moments to a compound with one d electron that really has none, as it does the metal SrVO₃, and VO₂, whose ions really pair.", "With a U, an order of the d orbitals can distort a crystal far more than it really does."], "caution": "The crystal's structure or ground state is in some doubt; see the notes after the results.", "values": {"mean_charges_e": {"In": 1.99, "Mo": 2.69, "O": -1.24}, "charges_of_unlike_sites_e": {"In1": 1.97, "In2": 2.03, "In3": 1.97, "O1": -1.25, "O2": -1.26, "O3": -1.25, "O4": -1.16, "O5": -1.22, "O6": -1.25, "O7": -1.26}, "mean_basin_volumes_Å3": {"In": 12.0, "Mo": 9.4, "O": 12.6}}, "structure": {"cell": {"a": 6.093, "b": 7.248, "c": 6.379, "beta": 108.63}, "sites": [["In", "2a", 0.0024, 0, 0.0234], ["In", "2a", 0.4616, 0.9893, 0.5022], ["In", "2a", 0.488, 0.25, 0.9779], ["Mo", "2a", 0.0016, 0.7556, 0.5032], ["O", "2a", 0.0684, 0.0001, 0.4133], ["O", "2a", 0.1045, 0.2291, 0.8473], ["O", "2a", 0.1137, 0.7788, 0.8334], ["O", "2a", 0.2871, 0.6898, 0.4997], ["O", "2a", 0.3188, 0.2743, 0.5548], ["O", "2a", 0.3809, 0.0032, 0.1576], ["O", "2a", 0.3875, 0.4919, 0.1466]], "relaxed_in": "r²SCAN+U (U = 2.7 eV on Mo)", "starting_structure": "a calculated one from the Alexandria database"}, "ground_state": {"method": "r²SCAN+U", "program": "our DFT code", "energy_above_hull_meV_per_atom": 81, "magnetic_order": "ferromagnetic", "kind_of_order_is_decided_in_this_method": false}, "notes_on_the_results": {"notes": ["The remaining notes are on the crystal's structure and ground state.", "The crystal's relaxation began in space group C222_1 with 22 atoms in the primitive cell, and didn't keep that symmetry.", "The magnetic order is undecided, since an order that lay near or below parallel spins in rougher runs has no final run on this structure."]}, "run_times": {"this_property": ["Our DFT code, r²SCAN+U single point with Bader charges (44 atoms, 108 k-points, spin-polarised): 5.4 min on 16 vCPUs (AMD EPYC)."]}}